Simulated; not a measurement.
{"formula": "Ba2Pt3AuGe4", "space_group": "P-4m2", "property": "optical response and colour of a metal", "method": {"name": "r²SCAN", "program": "dft", "known_error": "In our tests on 21 metals, its reflectance near 633 nm missed the measured one by 4 percentage points in the median, but by 19 to 28 in copper, TiN and AuAl₂, and in an earlier test by 38 in VN."}, "notes": ["The spectrum is that of independent particles, without local fields or spin–orbit coupling. The free electrons' damping isn't calculated, but taken as 0.1 eV. The transitions between bands are smeared by 0.1 eV, and their lifetimes, which would smooth peaks and dips, are left out.", "A reflectance is a flat surface's at normal incidence, and the colour is that of its mirror reflection in daylight. They and ε are means over polarisations. The film is free-standing and has that mean ε, and the sunlight is AM1.5G. The sphere is far smaller than the wavelength, and a value for a range is a mean over photon energy.", "The lowest plasmon is taken as the first energy at which ε₁ rises through zero with an ε₂ under 2, or under 5 if that zero is sharp. The strongest peak of energy loss can lie far higher. Over 8 eV ε₁ often grazes zero, so the plasmon can be many eV wide, and another zero could have counted. Its energy hasn't been tested against measurement."], "structure": {"cell": {"a": 4.57, "c": 10.179}, "sites": [["Ba", "2g", 0, 0.5, 0.2544], ["Pt", "1a", 0, 0, 0], ["Pt", "2g", 0, 0.5, 0.616], ["Au", "1b", 0.5, 0.5, 0], ["Ge", "1c", 0.5, 0.5, 0.5], ["Ge", "1d", 0, 0, 0.5], ["Ge", "2g", 0, 0.5, 0.8727]], "relaxed_in": "r²SCAN", "starting_structure": "a calculated one from the Alexandria database"}, "values": {"unscreened_plasma_energy_of_free_electrons_eV": 4.38, "least_unscreened_plasma_energy_over_polarisations_eV": 3.09, "polarisation_of_plasmon_and_onset": "across c", "lowest_plasmon_eV": 12.53, "interband_onset_eV": null, "reflectance_percent": {"450 nm": 48, "550 nm": 57, "633 nm": 62, "650 nm": 61}, "permittivity_at_633_nm": {"ε1": -8.6, "ε2": 17}, "interband_ε2": {"0.5 eV": 49, "0.75 eV": 37, "1 eV": 33, "1.25 eV": 25, "1.5 eV": 19, "2 eV": 15, "3 eV": 6.4, "5 eV": 7.0}, "plasmonic_quality_−ε1/ε2_at_633_nm": 0.51, "colour_CIELAB": {"L*": 81, "a*": 0, "b*": 10, "C*": 10}, "sunlight_absorbed_by_an_opaque_piece_percent": 39, "daylight_through_a_10_nm_film_percent": 34, "width_of_hyperbolic_range_eV": 0.0, "absorption_of_a_small_sphere_in_water_um2_per_um3": {"400 to 700 nm": 27, "700 to 1350 nm": 5.9}, "mean_interband_ε2_from_800_to_2500_nm": 32}, "ground_state": {"method": "r²SCAN", "program": "dft", "energy_above_hull_meV_per_atom": 42, "magnetic_order": "none"}, "notes_on_the_results": {"notes": ["The free electrons' plasma energy is 4.38 eV (4.9 across c and 3.1 along c). The plasmon is given for light polarised across c, where the crystal conducts best. That polarisation's ε₁ first rises through zero at 3.39 eV, but with an ε₂ of 6.0 that is too damped to count as a plasmon. The lowest zero that is sharp, or has little loss, is the plasmon at 12.53 eV.", "Up to 8 eV, the mean ε₂ of the transitions between bands has a local peak of 7.5 at 4.6 eV. For light polarised across c, the ε₂ of the transitions between bands is already over 1 at 0.3 eV, the lowest energy that is looked at, so no onset is given. A clear window, in which it stays under 1 just above the plasmon, is looked for only where the plasmon lies under 5 eV.", "At 633 nm, by axis, ε is −4.7 + 16i across c and −16 + 19i along c. Depending on the polarisation, it reflects 56% across c and 72% along c, a contrast of 16 points.", "Between 0.5 and 5 eV, a small sphere of it in water absorbs with its most prominent peak at 3.21 eV, where its cross-section for each volume is 43 μm² per μm³ and ε is −1.3 + 6.5i for the polarisation that absorbs most. The sphere's plasmon needs ε₁ near −3.5 and a small ε₂.", "From 2.89 eV to 3.38 eV, ε₁ is negative for one polarisation and positive for another, and that is the widest of several such stretches. But to count as hyperbolic it has to be larger in size than ε₂ in both, and no such range is 0.05 eV wide. Within that stretch it comes nearest at 3.11 eV, where ε is −1.8 + 6.9i across c and 1.3 + 4.9i along c."]}, "run_times": {"this_property": ["r²SCAN single point with independent-particle optics (10 atoms, 294 k-points, 147-point k-mesh for the optics, 164 bands, k·p interpolation between the k-points): 98 s on 4 vCPUs (AMD EPYC)."]}}